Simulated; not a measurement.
{"formula": "Cu2Sb2S5", "space_group": "C2/m", "property": "plasma frequency and Fermi velocity", "method": {"name": "r²SCAN+rVV10", "program": "The DFT code and BoltzTraP2 26.3.1", "known_error": "In our tests on 28 metals, its plasma frequencies missed the measured ones by 13% in the median and were mostly too high, most of all in the magnets Fe and FeSn, at 1.7 and 2.6 times the measured."}, "notes": ["BoltzTraP2 interpolated the bands from 313 irreducible k-points. The sums over the Fermi surface are at 300 K, without spin–orbit coupling. The plasma frequency is Drude's, unscreened. All electrons are taken to have one mean free path λ, which isn't calculated. Correlations that make electrons heavier are left out."], "values": {"plasma_frequency_eV": 2.39, "rms_fermi_velocity_1e5_m_per_s": 2.9, "resistivity_times_mean_free_path_1e-16_ohm_m2": 26.6, "lowest_plasma_frequency_eV": 1.64, "highest_plasma_frequency_eV": 3.09, "resistivity_times_mean_free_path_along_best_axis_1e-16_ohm_m2": 16.0, "resistivity_times_mean_free_path_along_worst_axis_1e-16_ohm_m2": 55.4}, "structure": {"cell": {"a": 16.804, "b": 3.809, "c": 6.151, "beta": 98.48}, "sites": [["Cu", "4i", 0.128, 0, 0.8935], ["Sb", "4i", 0.4271, 0, 0.6702], ["S", "2a", 0, 0, 0], ["S", "4i", 0.1512, 0, 0.5417], ["S", "4i", 0.3315, 0, 0.9372]], "relaxed_in": "r²SCAN+rVV10", "starting_structure": "a calculated one from the Alexandria database"}, "ground_state": {"method": "r²SCAN+rVV10", "program": "dft", "energy_above_hull_meV_per_atom": 103, "magnetic_order": "none"}, "notes_on_the_results": {"notes": ["The plasma frequency is 3.09 eV along b, 2.20 at 4° from c and 1.64 at 4° from the normal to the bc plane, with a root mean square of 2.39. On their own k-mesh, these sums have 0.56 states per eV and atom at the Fermi level.", "The resistivity times λ is 16.0 × 10⁻¹⁶ Ω m² along b, 31.0 at 4° from c and 55.4 at 4° from the normal to the bc plane, with a harmonic mean of 26.6."]}, "run_times": {"this_property": ["r²SCAN+rVV10 single point with band energies, 3 runs (9 atoms, 240 k-points): from 10 s (bands at 113 k-points) to 13 s (bands at 320 k-points) on 16 vCPUs (AMD EPYC), summing to 33 s.", "BoltzTraP2, band interpolation and Boltzmann transport, 2 runs (9 atoms, 5 bands): 3 s (113 irreducible k-points) and 4 s (313 irreducible k-points) on 4 vCPUs (AMD EPYC).", "Together these used 9.3 vCPU-minutes."]}}